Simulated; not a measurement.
{"step": "NO* → N* + O*", "face": "PtSi(011)", "about": "Part of a network of reactions for the thermal atomic layer deposition of PtSi on itself. The slab was cut from the crystal at rev-vdW-DF2's lattice (a = 5.657, b = 3.626, c = 5.967 Å), and is 8.2 Å thick, with its lowest 50% of atoms held and Si outermost. In rev-vdW-DF2 it had the lowest surface energy of 37 endings of 9 low-index faces that aren't polar, each in its smallest cell, at chemical potentials midway between those of the film's equilibria with its two neighbouring solids. In rev-vdW-DF2's tests of this slab with Cl, CO and an adatom, a finer k-mesh than the energies' moved an energy of adsorption by up to 0.02 eV (1.4%), and more held layers by 0.11 eV (9.7%), where the percentages are of those energies' mean size.", "method": "Plane-wave PAW DFT in our DFT code. rev-vdW-DF2 made the structures and vibrations, from starts that learned potentials proposed, and r²SCAN+rVV10, optB88-vdW and RPBE are single points on those structures. optB88-vdW is close kin to rev-vdW-DF2, so their agreement shows little, and RPBE has no dispersion, so it binds large fragments too weakly. A star marks what is adsorbed. Each fragment is alone in its cell on a clean face, where a film that grows is crowded and rough. Energies are electronic, with no zero-point energy unless they say so. The slab is Pt48Si48, with its lowest 48 atoms held, in a cell of 1.58 nm² by 22.5 Å, with a dipole correction. Its k-mesh is 2×2 shifted for structures and 2×2 shifted for energies, which are extrapolated from a Gaussian smearing of 0.2 eV. Each energy had a search for lower electronic states. rev-vdW-DF2's also tested for a magnet, and the other methods have spin only where it found one. Wavenumbers are with the slab held still, so by the reduced mass the stretch of a bond to one of its atoms is too low, by up to about half where that atom is much the lighter. Reactants and products are each at their lowest found, and apart, from runs that aren't among those timed here. Atoms count as bonded within 1.22 times the sum of their covalent radii plus 0.1 Å, and hollows of different stacking aren't told apart.", "search": "The learned potential PET-MAD began 18 scans and 40 guesses with the bonds half made, and refined the lowest, which it also tried at 24 other places. Another learned potential climbed from 32 copies of the lowest tops. DFT tried 4 of the lowest paths, and a lower one may exist. Moves between sites and conformers are taken to be faster than the step. One calculator jumped between all these structures, which is the likely cause of any warning on its trajectory's energy.", "known_errors": ["Against 15 barriers of small molecules on Ru, Rh, Ir and NiAl, derived from measurements (three are those of functionals that match molecular beams, one of them RPBE), the mean absolute error was 0.41 eV (46% of the mean size) in rev-vdW-DF2, 0.50 (55%) in r²SCAN+rVV10, 0.35 (39%) in optB88-vdW and 0.16 (18%) in RPBE. On average rev-vdW-DF2 put the 7 from the gas 0.56 eV (77%) too low, the 5 splittings on the surface 0.29 eV (31%) too low and the 3 recombinations 0.28 eV (22%) too high. In rev-vdW-DF2, 29 differences between them of over 0.2 eV (0.87 on average) were 58% off, and 86% had the right sign. So rev-vdW-DF2 missed our pass mark (0.2 eV and 25%, with differences under 50% off and 85% right in sign). RPBE met it. Trends between faces are barely tested. No measured case had a halogen, a precursor or a large ligand, or was on Mo or a silicide.", "A random 162 steps were searched again on PET-MAD alone, about three times as hard and from another seed. In rev-vdW-DF2 its top was over 0.1 eV lower (about 14% of a typical barrier) in 24, and that much higher in 11. Only 10 of the lower ones were converged saddles that lead to the products, and those were at most 0.5 eV lower.", "As a test of the program alone, VASP made r²SCAN+rVV10 single points on the same structures for 1099 steps of smaller fragments without spin. Its barriers differed from our DFT code's by a mean 0.004 eV (0.6% of their mean size), and by at most 0.03."], "outcome": "The top is a saddle that was converged on DFT's forces, with a negative curvature along its mode. DFT relaxations from its two sides gave the structures before and after it. Those could stop at 0.05 eV/Å, so either may be a shelf and no true minimum.", "top_above_the_reactants_eV": {"rev-vdW-DF2": 0.44, "r²SCAN+rVV10": 0.5, "optB88-vdW": 0.38, "RPBE": 0.47, "range": "0.12 eV, 27% of their mean size (0.12 eV without RPBE)"}, "reaction_energy_eV": {"rev-vdW-DF2": -1.65, "r²SCAN+rVV10": -1.91, "optB88-vdW": -1.87, "RPBE": -1.65, "range": "0.26 eV, 15% of their mean size (0.26 eV without RPBE)", "signs": "agree"}, "rates": {"about": "By transition-state theory, at kT/h over the highest in free energy of the top and the two sides, with no tunnelling, diffusion or count of equivalent paths. Where two fragments meet, a constant is per site, and is to be multiplied by both coverages. The adsorbate's atoms vibrate harmonically on a rigid slab, with imaginary modes and those under 50 cm⁻¹ raised to that, which understates the entropy of what is loosely bound.", "°C": [200, 300, 400], "forward": {"rev-vdW-DF2_zero_point_change_to_the_top_eV": -0.03, "rev-vdW-DF2_prefactor_over_the_top_at_300_°C_per_s": "1.1e+13", "log10_rate_constant_per_s": {"rev-vdW-DF2": [8.7, 9.5, 10.0], "r²SCAN+rVV10": [8.0, 9.0, 9.6], "optB88-vdW": [9.2, 9.9, 10.4], "RPBE": [8.3, 9.1, 9.8], "range": [1.2, 0.9, 0.8], "range_without_RPBE": [1.2, 0.9, 0.8]}}, "backward": {"rev-vdW-DF2_zero_point_change_to_the_top_eV": -0.05, "rev-vdW-DF2_prefactor_over_the_top_at_300_°C_per_s": "1.2e+13", "log10_rate_constant_per_s": {"rev-vdW-DF2": [-8.8, -4.9, -2.2], "r²SCAN+rVV10": [-12.1, -7.7, -4.5], "optB88-vdW": [-10.5, -6.3, -3.4], "RPBE": [-9.1, -5.2, -2.4], "range": [3.3, 2.8, 2.3], "range_without_RPBE": [3.3, 2.8, 2.3]}}}, "in_rev-vdW-DF2": {"apart": {"NO*": "N to 1 Pt and 1 Si; O to 1 Si", "N*": "N to 2 Si", "O*": "O to 2 Si"}, "along_the_path": {"before": {"eV_against_the_top_on_the_structures_mesh": -0.37, "parting_N1–O2_Å": 1.48, "bonded": "N to 1 Pt and 1 Si; O to 1 Si"}, "top": {"eV_against_the_top_on_the_structures_mesh": 0.0, "parting_N1–O2_Å": 1.96, "bonded": "N to 1 Pt and 1 Si; O to 1 Si"}, "after": {"eV_against_the_top_on_the_structures_mesh": -0.84, "parting_N1–O2_Å": 3.53, "bonded": "N to 1 Pt and 1 Si; O to 1 Si"}}, "at_the_top": {"bonds_to_the_slab_Å": {"N1–Si(s)": [1.76], "N1–Pt(s)": [2.21], "O2–Si(s)": [1.62]}, "bader_charge_e": -2.05, "bader_charges_e": {"N1": -0.95, "O2": -1.1}, "work_function_eV": {"clean": 5.07, "with_it": 5.42}, "d_band_centre_of_the_bonded_atoms_when_clean_eV": -3.28, "largest_move_of_a_slab_atom_Å": 0.18, "wavenumbers_cm-1": "419i 149 211 318 586 715", "structure_Å": "N1 0.00 0.00 0.88; O2 1.84 0.41 1.41; Pt(s) 0.13 0.80 -1.17; Si(s) 0.06 -1.52 0.00; Si(s) 2.30 0.97 -0.04"}}, "notes_on_the_results": {"doubts": ["N* moves an atom of the slab by 1.58 Å, so it doesn't simply lie on the face as that was cut.", "O* moves an atom of the slab by 1.6 Å, so it doesn't simply lie on the face as that was cut."]}, "run_times": ["a search for a fragment's poses with the learned potential PET-MAD (98 atoms): 149 s on 16 vCPUs (AMD EPYC).", "a search for a step's saddles with the learned potential PET-MAD (98 atoms): 492 s on 16 vCPUs (Intel Xeon).", "rev-vdW-DF2 search for a saddle and its ends in our DFT code, with the learned potential PET-MAD choosing the steps, 2 runs (98 atoms): 454 to 1,510 s each on 16 vCPUs (AMD EPYC, Intel Xeon).", "rev-vdW-DF2 relaxation of a slab in our DFT code (96 atoms): 43 s on 16 vCPUs (AMD EPYC).", "rev-vdW-DF2 single point on a slab in our DFT code, with a search for lower electronic states, 3 runs (96 to 98 atoms): 43 to 395 s each on 16 vCPUs (AMD EPYC, Intel Xeon).", "r²SCAN+rVV10 single point on a slab in our DFT code, with a search for lower electronic states, 2 runs (96 to 98 atoms): 204 to 206 s each on 16 vCPUs (AMD EPYC, Intel Xeon).", "optB88-vdW single point on a slab in our DFT code, with a search for lower electronic states, 2 runs (96 to 98 atoms): 54 to 74 s each on 16 vCPUs (AMD EPYC, Intel Xeon).", "RPBE single point on a slab in our DFT code, with a search for lower electronic states, 2 runs (96 to 98 atoms): 36 to 37 s each on 16 vCPUs (AMD EPYC).", "searches for saddles and their ends with a learned potential, and not DFT (98 atoms): 14 s on one shared H100.", "rev-vdW-DF2 force constants of an adsorbate by finite differences in our DFT code (98 atoms): 271 s on 16 vCPUs (AMD EPYC)."]}